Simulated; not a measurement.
{"film": "amorphous In–Zn oxide (In:Zn = 1:1)", "defect": "one H in an oxygen vacancy", "series": "Single H atoms in oxygen vacancies in amorphous In–Zn oxide (In:Zn = 1:1), from site to site", "method": "Plane-wave PAW DFT in our DFT code, at the one k-point (¼, ¼, ¼) and at the film's own fixed lattice. r²SCAN found the structures, with the middle of a smooth cutoff at 330 eV in the searches and then at 540 eV. HSE06, DD-PBE0 and HISS are single points at those structures, at 510 eV. DD-PBE0 has 1/ε∞ = 0.248 of exact exchange, by the film's calculated ε∞, and HISS is a double range-separated hybrid. An even number of electrons was relaxed without spin, and then tested for a lower magnetic state in r²SCAN, but in the hybrids only at saddles with a narrow gap. \"HSE06, relaxed\" is no single point, but has each structure converged again in HSE06. At each charge DFT relaxed starting structures about the site, and for a full shell that stayed there a learned potential proposed more. The lowest form at the site was taken, which needn't be the lowest in the cell. Where hops were searched, it then settled, step by step, into any lower minimum that it reaches with its electrons kept, either over less than 0.2 eV or, if that minimum is no hop away, by a way no higher than its lowest hop. Values are for the settled form unless they say otherwise. Only forms with the H on metal were searched, and a hydroxyl beside trapped electrons may lie lower. Further electrons count as the defect's if a metal within 4.2 Å of the H has a good share of them, so their trap may be a new bond beside it. Some starts at −1 moved metals or an O by 1 to 3 Å to make room for one, and how fast such a form arises is unknown. The learned potential followed up only the first round of those starts, and only where that gave a new or lower form. A formation energy has the Fermi level at the conduction edge, counts O from ½O₂ and H from ½H₂ at rest, and has Kumagai and Oba's correction for a charge's images. A level (q/q′) is the Fermi level at which those charges tie. Levels are counted from the same method's conduction edge in the perfect cell, with its atoms at rest, so a negative one is in the gap and a positive one in the band. That edge is at Γ, from a 2×2×2 mesh. Electrons that spread over more than a quarter of the atoms are the band's, and give no value. Atoms' shares and charges, lengths and harmonic wavenumbers are r²SCAN's. A free energy adds the ideal gas and three modes for each atom that comes or goes, and no other change in the film's vibrations or edges. To see whether the glass itself had relaxed, each full shell's form was undone, with any missing O put back in the best of up to 25 holes. A form one hop away wasn't, and may include such a gain. It's the end of one of the lowest few hops, and others may end lower. In, Ga and Zn count as bonded to O within 2.65, 2.35 and 2.5 Å, and to H within 2.45, 2.2 and 2.25. A bond to O is broken or made if it passes that by 0.15 Å on both sides. Coordinates are in Å from the O, the vacant site, the H or the middle of two H.", "film's_making": "The film is modelled by 7 cubic, periodic and stoichiometric cells of 162 atoms, with no surface and no hydrogen of their own. A learned potential cooled each from a melt, at 10 K/ps from 1,900 to 700 K, at no pressure. 5 more of this film's cells were dropped for beginning to crystallise. r²SCAN relaxed the cells to zero pressure, though a cube keeps a shear stress of about 1 GPa, and aged them: it put a vacancy (neutral, and +2) or a proton at each O, or a hydride beside each metal atom, relaxed, undid that and relaxed again, and kept any form that was over 0.04 eV lower with no O–O or metal–metal bond. A wider search can still find lower ones. A sputtered or ALD film isn't made so, and its structure may differ.", "known_errors": "At 34 sites r²SCAN's search was repeated with twice the effort and another seed. Of their 60 forms, 49 kept their energy within 0.05 eV. Seven came out lower, by up to 0.4 eV (about 30% of r²SCAN's gap), and four higher, by up to 0.75. Forms in five compositions were relaxed again in cells eight times as large, in r²SCAN at the lower cutoff and with no new search. Some bare vacancies then gave their electrons to the band, and fell by 0.4 to 1.5 eV (30% of r²SCAN's gap or more), so the small cell can hold forms that a film wouldn't. They were all three neutral ones whose filled level lay within 0.3 eV of the conduction edge, three of 13 from there to 0.7, and seven of nine at +1 within 0.6, but none of 13 deeper forms. With electrons kept at the defect, 39 levels moved by 0.05 eV (root mean square; 4% of that gap), and 81 formation energies by 0.06, but 20 others, in which more than five atoms move over 0.5 Å, by 0.18 (15%). At the same structures, 16 r²SCAN levels differed in VASP by 0.04 eV, and 40 formation energies by 0.07 (root mean squares; 3 and 5% of the gap). From each method's conduction edge, 29 levels lay on average 0.57 eV higher in r²SCAN than in the RPA with G₀W₀'s edge, and 0.40 higher in HSE06 (19 and 14% of G₀W₀'s gap). DD-PBE0's and HISS's differed from the RPA's by 2 and 5% of it (root mean squares), though their gaps are 17% wider. Those tests were made before starts that rearrange the film were added at −1. With about twice the starts, that form's energy then stayed within 0.05 eV at 11 of 16 sites, fell at two, by up to 0.7 eV (about half of r²SCAN's gap), and rose at three, by up to 0.5. In cells eight times as large, 20 forms with two electrons trapped beside one H were relaxed again too. Five of the nine whose filled level lay over r²SCAN's conduction edge or within 0.3 eV of it gave them to the band, but none of 11 deeper ones. With their electrons kept, their levels moved by 0.05 eV (root mean square; 3% of r²SCAN's gap). ", "lab_check": "We found no measured thermodynamic level or formation energy of this defect in an amorphous film, so those and their trends with composition are unchecked. In crystalline ZnO, r²SCAN makes H on an O site a shallow donor, as is observed. Five of hydrogen's harmonic wavenumbers in crystalline ZnO and In₂O₃ were 5.3% from measured ones in r²SCAN (root mean square, with the stretches' anharmonicity taken out), which just misses our bar of 5%. This defect's two were 8% low and 5% high. HSE06's gap of amorphous InGaZnO₄ is 21% under measured ones, and DD-PBE0's and HISS's are 8 to 9% over.", "cell": {"atoms": "In36 Zn36 O90", "side_Å": 12.82, "film's_density_g/cm³": 6.32}, "site": "cell 1, site 74 (In2Zn), an O that was chosen at random, apart from its cell's others", "that_O_in_the_perfect_film": {"its_metals_(and_how_many_O_each_has)": "Zn at 1.96 Å (4 O), In at 2.02 Å (5 O), In at 2.14 Å (6 O)", "Bader_charge_e": -1.28, "electron's_potential_energy_over_the_mean_at_O_eV": 0.35, "atoms_within_3.5_Å_xyz": "O 0.00 0.00 0.00; Zn -1.53 0.22 -1.21; In 0.06 0.86 1.82; In 1.43 -0.34 -1.56; O -0.14 0.48 -2.73; O -0.02 -2.17 -2.01; In 0.38 -2.98 -0.12; O -2.17 0.83 1.97; O 2.32 -1.99 -0.43; O 0.07 -2.64 1.82; O -2.87 -1.14 -0.91; O 2.81 1.16 -1.28; O 2.20 1.71 1.90"}, "cell's_gap_eV": {"r²SCAN": 1.0, "HSE06": 2.09, "DD-PBE0": 2.76, "HISS": 2.97, "HSE06, relaxed": 2.17}, "calculated_static_permittivity_in_the_correction": 14.6, "charges": [{"charge": "+1", "starting_structures": "28", "hydrogen_is": "H on metal", "hydrogen": [{"nearest_O_Å": 2.927, "its_metals": "In at 1.79 Å (4 O), In at 2.29 Å (5 O)", "Bader_charge_e": -0.43}], "from_the_chosen_site_Å": 0.29, "film's_change": {"furthest_move": "O by 0.71 Å", "move_over_0.5_Å": "1 O", "bonds_broken": "1 Zn–O", "bonds_made": "1 Zn–O"}, "atoms_within_3.5_Å_xyz": "H 0.00 0.00 0.00; In -0.10 0.82 1.59; In 1.25 -0.44 -1.87; Zn -1.80 0.51 -1.41; O -0.38 0.39 -2.88; O 2.11 -2.01 -0.65; O -2.36 0.75 1.70; O 2.43 1.18 -1.44; O -0.12 -2.67 1.54; O -1.26 2.54 -1.25; O 2.02 1.67 1.69; O -0.15 -2.21 -2.20; O -2.77 -1.06 -1.00; In 0.24 -3.16 -0.37; O -0.53 2.90 1.67; O 0.63 -0.15 3.38", "H's_wavenumbers_cm⁻¹": [1517, 608, 515], "formation_energy_eV": {"r²SCAN": 2.56, "HSE06": 2.6, "DD-PBE0": 2.89, "HISS": 3.23, "HSE06, relaxed": 2.64}, "of_which_the_images'_correction_in_r²SCAN_eV": 0.09, "a_lower_form_one_hop_away": {"hop": "from H on metal to a hydroxyl", "barrier_in_r²SCAN_eV": 0.85, "formation_energy_eV": {"r²SCAN": 2.18, "HSE06": 2.19, "DD-PBE0": 2.5, "HISS": 2.99, "HSE06, relaxed": 2.25}}, "to_add_for_a_free_energy_eV": {"for its O, against 0.2 bar of O₂": {"100 °C": -0.38}, "for its H, against 0.05 bar of H₂": {"100 °C": 0.27, "250 °C": 0.39}, "note": "Those two gases can't be in equilibrium together. In H₂, water sets a far lower potential for O, which wasn't calculated."}}, {"charge": "0", "starting_structures": "10, of which 7 gave electrons to the conduction band", "hydrogen_is": "H on metal", "hydrogen": [{"nearest_O_Å": 2.398, "its_metals": "In at 1.76 Å (3 O), Zn at 2.09 Å (4 O)", "Bader_charge_e": -0.34}], "trapped_electrons": {"of_the_highest_filled_level": "In with 3 O has 28% (and gains 0.76 e), Zn with 3 O has 9% (and gains 0.14 e)", "closest_of_those_metals": "In–Zn at 3.21 Å, against 3.48 in the perfect film"}, "from_the_chosen_site_Å": 2.71, "film's_change": {"furthest_move": "O by 1.19 Å", "move_over_0.5_Å": "1 O", "bonds_broken": "2 In–O"}, "trapped_electrons'_Kohn–Sham_level_eV": {"r²SCAN": -0.36, "HSE06": -0.97, "DD-PBE0": -1.62, "HISS": -1.59, "HSE06, relaxed": -0.88}, "formation_energy_eV": {"r²SCAN": 4.61, "HSE06": 4.52, "DD-PBE0": 4.53, "HISS": 4.86, "HSE06, relaxed": 4.51}}, {"charge": "−1", "starting_structures": "72, of which 47 gave electrons to the conduction band, 3 went to another place or bonding and 2 trapped their charge elsewhere in the film", "hydrogen_is": "H on metal", "hydrogen": [{"nearest_O_Å": 2.642, "its_metals": "In at 1.80 Å (4 O), In at 2.03 Å (5 O)", "Bader_charge_e": -0.44}], "trapped_electrons": {"of_the_highest_filled_level": "In with 3 O has 26% (and gains 0.83 e), Zn with 3 O has 10% (and gains 0.19 e)", "closest_of_those_metals": "In–Zn at 2.82 Å, against 3.50 in the perfect film"}, "from_the_chosen_site_Å": 0.82, "film's_change": {"furthest_move": "O by 1.22 Å", "move_over_0.5_Å": "1 O and 1 In", "bonds_broken": "2 In–O and 1 Zn–O", "bonds_made": "2 Zn–O"}, "atoms_within_3.5_Å_xyz": "H 0.00 0.00 0.00; In -0.61 0.83 1.47; In 0.70 -0.30 -1.88; O 1.62 -1.94 -0.75; O -2.65 0.54 0.56; O 2.00 1.26 -1.54; O 1.46 1.83 1.65; O -0.60 -2.47 1.46; Zn -2.54 0.37 -1.42; O -1.02 0.54 -2.75; In -0.28 -3.01 -0.45; Zn 2.73 1.41 0.24; O -0.73 -2.09 -2.26; O 0.07 -0.03 3.32; Zn 2.80 -1.91 0.80", "H's_wavenumbers_cm⁻¹": [1648, 633, 552], "trapped_electrons'_Kohn–Sham_level_eV": {"r²SCAN": 0.14, "HSE06": -0.34, "DD-PBE0": -0.96, "HISS": -0.74}, "formation_energy_eV": {"r²SCAN": 4.51, "HSE06": 4.12, "DD-PBE0": 3.84, "HISS": 4.17}, "of_which_the_images'_correction_in_r²SCAN_eV": 0.07, "to_add_for_a_free_energy_eV": {"for its O, against 0.2 bar of O₂": {"100 °C": -0.38}, "for its H, against 0.05 bar of H₂": {"100 °C": 0.29}, "note": "Those two gases can't be in equilibrium together. In H₂, water sets a far lower potential for O, which wasn't calculated."}}], "level_(+1/−1)_from_the_conduction_edge_eV": {"r²SCAN": 0.97, "HSE06": 0.76, "DD-PBE0": 0.47, "HISS": 0.47}, "that_level_with_the_lower_forms_one_hop_away_eV": {"r²SCAN": 1.17, "HSE06": 0.96, "DD-PBE0": 0.67, "HISS": 0.59}, "stable_charge_at_the_conduction_edge,_before_any_hop": {"r²SCAN": "+1", "HSE06": "+1", "DD-PBE0": "+1", "HISS": "+1"}, "those_methods_agree_on_it": true, "formation_energy_of_this_site's_vacancy_with_no_H,_before_any_settling_elsewhere,_by_charge_eV": {"+2": {"r²SCAN": 2.74, "HSE06": 2.81, "DD-PBE0": 3.41, "HISS": 3.73, "HSE06, relaxed": 2.87}, "0": {"r²SCAN": 3.18, "HSE06": 3.04, "DD-PBE0": 3.05, "HISS": 3.52, "HSE06, relaxed": 3.05}}, "energy_of_filling_it_from_H₂,_for_each_H,_with_electrons_at_the_conduction_edge_eV": {"from charge 0 to +1": {"r²SCAN": -0.61, "HSE06": -0.44, "DD-PBE0": -0.16, "HISS": -0.29, "HSE06, relaxed": -0.41}, "from charge +2 to +1": {"r²SCAN": -0.18, "HSE06": -0.21, "DD-PBE0": -0.52, "HISS": -0.5, "HSE06, relaxed": -0.23}}, "notes": ["At charge 0, in r²SCAN, the highest filled level lies over the conduction edge or within 0.6 eV of it, so in a larger cell the band may take its electrons.", "At charge −1, in r²SCAN, the highest filled level lies over the conduction edge or within 0.3 eV of it, so in a larger cell the band may take its electrons.", "At charge −1, relaxing in HSE06 led to another structure, with a move of 0.6 Å, so that has no value.", "At charge −1, a start in which the vacancy or its H went to another place or bonding lay 0.3 eV lower in the search."], "note_on_the_runs": "A run of rough relaxations has up to four, with the time of all and the steps of the longest.", "run_times": ["rough r²SCAN relaxations of a search, in our DFT code, 14 runs (162 atoms): 51 to 419 s each on 8 vCPUs (AMD EPYC, Intel Xeon).", "relaxations with a learned potential, and not DFT, 2 runs (162 atoms): 3 to 6 s each on one shared H100.", "rough r²SCAN relaxations of a search, in our DFT code, 27 runs (162 atoms): 160 to 1,854 s each on 4 vCPUs (AMD EPYC, Intel Xeon).", "r²SCAN relaxation and single point, in our DFT code, 3 runs (162 atoms): 140 to 354 s each on 8 vCPUs (AMD EPYC, Intel Xeon).", "single points in HSE06, DD-PBE0, HISS, with the search for lower states, in our DFT code, 2 runs (162 atoms): 36 to 38 s each on one H200.", "HSE06 relaxation and single point, in our DFT code, 2 runs (162 atoms): 19 s each on one H200.", "r²SCAN force constants by finite differences, in our DFT code, 3 runs (162 atoms): 144 to 276 s each on 8 vCPUs (AMD EPYC).", "single points in HSE06, DD-PBE0, HISS, with the search for lower states, in our DFT code, 2 runs (162 atoms): 49 to 95 s each on one H100.", "HSE06 relaxation and single point, in our DFT code, 2 runs (162 atoms): 25 to 46 s each on one H100.", "the molecule O₂ in each method, in our DFT code (2 atoms): 44 s on one H200.", "the molecule H₂ in each method, in our DFT code (2 atoms): 56 s on one H200.", "rough r²SCAN relaxations of a search, in our DFT code (162 atoms): 13 s on one H200.", "r²SCAN relaxation and single point, in our DFT code (162 atoms): 11 s on one H200.", "single points in r²SCAN, HSE06, DD-PBE0, HISS, with the search for lower states, in our DFT code (162 atoms): 113 s on one H200.", "single points in HSE06, with the search for lower states, in our DFT code (162 atoms): 45 s on one H200."]}